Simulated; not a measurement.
{"reaction": "SbH2(vinyl) → SbH + C2H4", "what": "Reductive elimination of H–vinyl from dihydrido(vinyl)antimony, in the gas", "ligands": {"vinyl": "vinyl"}, "about": "Each species is calculated as one uncharged molecule in vacuum, in its lowest form found, whatever its form in a real solid, liquid or vapour. Molecules are chosen to fill series, and some have never been made.", "series": ["Reductive elimination of H–vinyl from MH2(vinyl), in the gas", "Reductive elimination of H–X from SbH2X, in the gas"], "method": {"program": "The DFT code, in Gaussian basis sets, with all electrons and scalar relativity (X2C).", "structures": "Shapes, conformers and spins were searched with the learned potential OrbMol-v2. The lowest few of each spin were then relaxed in PBE0-D3(BJ), which also gave the harmonic vibrations. That used x2c-TZVPPall on C and H, and the energies' basis on other atoms.", "energies": "Single points on those structures, each with a search for lower electronic states, in x2c-TZVPPall (quadruple zeta from K on) with added diffuse functions, and with no counterpoise correction. Open shells are unrestricted, and so is a singlet where that lowers it. Each species has the spin that is lowest in ωB97M-V, which is the main method. ωB97M(2) is a double hybrid.", "CCSD(T)": "On restricted Hartree–Fock orbitals, in x2c-TZVPPall, plus MP2's change on going to x2c-QZVPPall with added diffuse functions. Hf to Hg instead have cc-pwCVTZ-PP and cc-pwCVQZ-PP, with core potentials. The valence is correlated, with any shells just under it, and the rest is frozen. It isn't extrapolated to a complete basis.", "thermal_terms": "An ideal gas at 1 bar, of rigid rotors with PBE0-D3(BJ)'s unscaled harmonic vibrations. The entropy of modes under about 100 cm⁻¹ is damped by Grimme's formula. Only one conformer counts, so entropies and free energies of floppy molecules are rough. All the methods share these terms, and the spin–orbit shift.", "charges_and_bond_orders": "Intrinsic charges and spin populations come from the DFT code's own form of intrinsic atomic orbitals, and bond orders are Wiberg–Mayer indices in similar orbitals.", "spin_orbit_coupling": "Its shift is that of self-consistent two-component PBE0, in a triple-zeta basis with spin–orbit core potentials on heavy atoms. A light degenerate radical has its first-order lowering instead, and a free F, Cl or Br atom has its hydride's shift plus that lowering (an atom's from the DFT code's built-in PBE atom)."}, "check_against_measurements": "This reaction counts as unchecked, as the check had too few cases like it. On 16 measured enthalpies of reductive elimination (of H2, CH4, SiH4 or a halogen, mostly from groups 13 and 14), ωB97M-V is off by a mean of 11 kJ/mol (3.7%), and passes the marks that were set beforehand.", "check_of_the_search": "Of 139 random reactions that were searched again, with 2.5 times the effort and other random starts, 0 of 263 species and 2 of 32 saddles came out over 4 kJ/mol lower. The largest fall in a barrier was 41 kJ/mol (13%). The reaction enthalpies moved by a mean of 0.1 kJ/mol (0.04%). That leaves out 1 whose repeat hadn't ended.", "products_less_reactants": {"enthalpy_at_298_K_kJ_per_mol": {"ωB97M-V": 66.3, "PBE0-D3(BJ)": 71.3, "r²SCAN-D4": 65.2, "ωB97M(2)": 71.9, "CCSD(T)": 65.7}, "agreement": "The 5 values agree on its sign. They span 7 kJ/mol, or 10% of ωB97M-V's.", "its_parts_kJ_per_mol": {"ωB97M-V electronic energy": 65.3, "spin–orbit shift": -4.2, "PBE0-D3(BJ) zero-point energy": 0.7, "heating to 298 K": 4.5}, "PBE0-D3(BJ)_entropy_at_298_K_J_per_mol_K": 125, "ωB97M-V_Gibbs_energy_at_1_bar_kJ_per_mol": {"298 K": 29, "500 K": 3, "700 K": -22}, "D3(BJ)_dispersion's_part_of_PBE0's_value_kJ_per_mol": 7.6}, "barrier": {"path": "One step, in the reactant's spin, in which a hydrogen moves from the centre to the ligand, which leaves. No other mechanism was searched, and one may be faster. No saddle in the product's spin was searched, nor the crossing to it, so the real rate may be higher or lower by powers of ten.", "search": "It's the lowest found in 24 tries with the learned potential OrbMol-v2, refined in PBE0-D3(BJ). It was followed downhill to both sides in PBE0-D3(BJ) too.", "check_against_measurements": "This reaction counts as unchecked, as the check had too few cases like it. A check on 9 measured activation energies (of β-hydride elimination from alkyls of B, Al and Ga, and of the decay of SiH4, Si2H6 and GeH4) missed its marks, as only 5 gave a saddle in PBE0. With ωB97M-V added for such saddles, 9 of the same cases give one, and ωB97M-V is off by a mean of 10 kJ/mol (6.3%), and most on Si2H6, whose saddle lies under its products. Its changes between like molecules are 83% off, and too few are clear for a verdict.", "notes": ["The saddle is a singlet, and leads to products of that spin or to their complex. Reaching the triplet product needs a change of spin, and a saddle in that spin may lie lower."], "from_the_separate_reactants_to_the_saddle_without_tunnelling": {"enthalpy_at_298_K_kJ_per_mol": {"ωB97M-V": 148.6, "PBE0-D3(BJ)": 129.6, "r²SCAN-D4": 120.9, "ωB97M(2)": 146.8, "CCSD(T)": 139.2}, "agreement": "The 5 values agree on its sign. They span 28 kJ/mol, or 19% of ωB97M-V's.", "its_parts_kJ_per_mol": {"ωB97M-V electronic energy": 155.2, "spin–orbit shift": -0.8, "PBE0-D3(BJ) zero-point energy": -4.5, "heating to 298 K": -1.3}, "PBE0-D3(BJ)_entropy_at_298_K_J_per_mol_K": -4, "ωB97M-V_Gibbs_energy_at_1_bar_kJ_per_mol": {"298 K": 150, "500 K": 150, "700 K": 151}, "D3(BJ)_dispersion's_part_of_PBE0's_value_kJ_per_mol": 0.1}, "saddle_in_PBE0-D3(BJ)": {"imaginary_wavenumber_cm⁻¹": 808, "breaking": [{"bond": "Sb–H", "length_Å": 1.83, "order": 0.54}, {"bond": "Sb–C", "length_Å": 2.221, "order": 0.8}], "forming": [{"bond": "C–H", "length_Å": 1.372, "order": 0.44}], "moving_hydrogen's_intrinsic_charge_e": 0.13, "centre's_intrinsic_charge_e": 0.19, "atoms_Å": "Sb 0.000 0.000 0.000; H 0.151 -1.776 -0.415; H -1.697 -0.192 -0.130; C -0.597 -1.956 -2.534; C 0.298 -1.374 -1.718; H -1.662 -1.922 -2.336; H -0.272 -2.490 -3.420; H 1.358 -1.467 -1.938"}}, "rates": {"method": "Transition-state theory for this one path, with no tunnelling or recrossing. It's capped where the step or its reverse would outrun the collisions of hard spheres 5 Å across. No saddle in the product's spin was searched, nor the crossing to it, so the real rate may be higher or lower by powers of ten. It's the forward rate alone, in the high-pressure limit, so a small molecule at a reactor's pressure can be far slower, and a surface far faster. The rates aren't checked against measurements, and an error of 10 kJ/mol changes one 8-fold at 300 °C. The methods share their entropies, whose error can be tenfold too, and isn't in the spread.", "200 °C": {"log10_of_the_rate_per_s": {"ωB97M-V": -3.6, "PBE0-D3(BJ)": -1.5, "r²SCAN-D4": -0.5, "ωB97M(2)": -3.4, "CCSD(T)": -2.6}, "spread_across_methods_in_powers_of_ten": 3.1, "in_ωB97M-V": {"set_by": "the saddle", "ΔH_kJ_per_mol": 148, "log10_of_the_prefactor_of_exp(−ΔH/RT)_per_s": 12.7}}, "300 °C": {"log10_of_the_rate_per_s": {"ωB97M-V": -0.6, "PBE0-D3(BJ)": 1.1, "r²SCAN-D4": 1.9, "ωB97M(2)": -0.5, "CCSD(T)": 0.2}, "spread_across_methods_in_powers_of_ten": 2.5, "in_ωB97M-V": {"set_by": "the saddle", "ΔH_kJ_per_mol": 147, "log10_of_the_prefactor_of_exp(−ΔH/RT)_per_s": 12.8}}, "400 °C": {"log10_of_the_rate_per_s": {"ωB97M-V": 1.4, "PBE0-D3(BJ)": 2.9, "r²SCAN-D4": 3.6, "ωB97M(2)": 1.6, "CCSD(T)": 2.2}, "spread_across_methods_in_powers_of_ten": 2.2, "in_ωB97M-V": {"set_by": "the saddle", "ΔH_kJ_per_mol": 146, "log10_of_the_prefactor_of_exp(−ΔH/RT)_per_s": 12.8}}}, "species": [{"species": "SbH2(vinyl)", "name": "dihydrido(vinyl)antimony", "formula": "C2H5Sb", "spin": "singlet", "starts_relaxed": {"by the learned potential": 32, "by DFT, until clearly higher": 4}, "in_PBE0-D3(BJ)": {"bonds_to_the_centre": [{"ligand": "H", "count": 2, "distances_Å": {"Sb–H": 1.713}, "bond_order": 0.97, "relaxed_force_constant_N_per_m": 223, "ligand's_intrinsic_charge_e": -0.1}, {"ligand": "vinyl", "count": 1, "distances_Å": {"Sb–C": 2.136}, "bond_order": 0.95, "relaxed_force_constant_N_per_m": 225, "ligand's_intrinsic_charge_e": -0.23}], "angles_degrees": {"C–Sb–H": [94], "H–Sb–H": [91]}, "centre's_charge_e": {"intrinsic": 0.43, "Bader": 1.03}, "dipole_moment_D": 0.66, "highest_filled_level_eV": -7.2, "orbital_gap_eV": 6.69, "zero_point_energy_kJ_per_mol": 145.0, "entropy_at_298_K_J_per_mol_K": 305, "strongest_harmonic_infrared_bands_[cm⁻¹,km/mol]": [[639, 57], [680, 29], [835, 31], [991, 32], [1947, 338]], "atoms_Å": "Sb 0.000 0.000 0.000; H -0.558 -1.085 1.202; H -0.147 1.311 1.091; C 2.948 -0.518 -0.544; C 2.066 -0.333 0.428; H 2.664 -0.510 -1.592; H 4.001 -0.686 -0.335; H 2.390 -0.347 1.464"}}, {"species": "SbH", "name": "antimony monohydride", "formula": "HSb", "spin": "triplet", "⟨S²⟩_in_ωB97M-V": 2.005, "spins_tried": ["singlet", "triplet"], "starts_relaxed": {"by the learned potential": 18, "by DFT, until clearly higher": 2}, "in_PBE0-D3(BJ)": {"bonds_to_the_centre": [{"ligand": "H", "count": 1, "distances_Å": {"Sb–H": 1.716}, "bond_order": 0.99, "relaxed_force_constant_N_per_m": 221, "ligand's_intrinsic_charge_e": -0.08}], "centre's_charge_e": {"intrinsic": 0.08, "Bader": 0.33}, "centre's_intrinsic_spin_population": 2.05, "dipole_moment_D": 0.19, "highest_filled_level_eV": -6.46, "orbital_gap_eV": 3.59, "zero_point_energy_kJ_per_mol": 11.6, "entropy_at_298_K_J_per_mol_K": 212, "strongest_harmonic_infrared_bands_[cm⁻¹,km/mol]": [[1936, 176]], "atoms_Å": "Sb 0.000 0.000 0.000; H -1.532 -0.690 0.351"}}, {"species": "C2H4", "name": "ethylene", "formula": "C2H4", "smiles": "C=C", "spin": "singlet"}], "run_times": ["search over shapes, conformers and spins, with the learned potential OrbMol-v2, 3 runs (2 to 8 atoms): 10 to 45 s each on 4 vCPUs (AMD EPYC).", "PBE0-D3(BJ) relaxations and vibrations, in the DFT code, 3 runs (2 to 8 atoms): 10 to 197 s each on 4 vCPUs (AMD EPYC).", "single points in four functionals, with PBE0's charges and bond orders, in the DFT code, 4 runs (2 to 8 atoms): 17 to 86 s each on 4 vCPUs (AMD EPYC).", "PBE0 single points without and with spin–orbit coupling, in the DFT code, 4 runs (2 to 8 atoms): 3 to 9 s each on 4 vCPUs (AMD EPYC).", "CCSD(T) in a triple-zeta basis, and MP2 in a quadruple-zeta one, in the DFT code, 2 runs (8 atoms): 22 to 23 s each on 8 vCPUs (AMD EPYC).", "CCSD(T) in a triple-zeta basis, and MP2 in a quadruple-zeta one, in the DFT code, 2 runs (2 to 6 atoms): 5 to 8 s each on 4 vCPUs (AMD EPYC).", "search for the saddle point, with the learned potential OrbMol-v2 (8 atoms): 136 s on 4 vCPUs (AMD EPYC).", "PBE0-D3(BJ) saddle search and vibrations, in the DFT code (8 atoms): 164 s on 4 vCPUs (AMD EPYC)."]}